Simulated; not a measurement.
{"material": "amorphous B₇₅Si₂₅ at 2.494 g/cm³", "family": "covalent amorphous films", "design": {"base": "B", "second": "Si", "second_percent": 25, "third": null, "third_percent": 0, "fourth": null, "fourth_percent": 0, "packing": 104}, "nominal_atomic_percent": {"B": 75.0, "Si": 25.0}, "method": "One cell of this glass, which learned potentials quenched from the melt and DFT then relaxed. One cell's values scatter about the glass's. Springs hindered gas molecules from forming while it was hot, and where there is Si they also hinder any O from bonding to C or H. The density is an input. So fast a quench leaves far more dangling bonds than a real film has, and the composition may really crystallise or unmix. VASP then calculated the cells in r²SCAN+rVV10 at one k-point, without spin. A cell counts as relaxed if no force is over 0.15 eV/Å. A learned potential proposes how the ions follow a strain or a field, and directions in which it slides are pinned. That can leave one cell's modulus a fifth too high. The moduli are Voigt's averages, an upper bound. Neighbours are counted within 0.4 Å of the sum of their covalent radii but not across four-membered rings, and their means are over the atoms other than hydrogen. The mean bond length averages each kind of bond's median, and leaves out bonds to hydrogen. The formation energy is from the elements' crystals and molecules, whose runs had their own cutoff and k-meshes, with no correction. The electrons' responses are plain r²SCAN's. The spectrum is of independent electrons on a finer mesh, with the empty bands raised by HSE06's shift. The index is at 633 nm, from ε∞ in a finite field, with that spectrum's dispersion. A defect's absorption can pull a cell's index below √ε∞.", "check_against_measurements": {"summary": "Against measurements on deposited films, at their measured densities, this method's mean error, and its root-mean-square error in a change, were: Young's modulus 15% high and 31% (9 cases, and 4 with no value); index 31% high and 76% (10 cases, and 7 with no value); dielectric constant κ 4% low and 23% (13 cases, and 1 with no value). Over amorphous materials of all sorts, they were 1% high and 2% for 50 bond lengths, and 1% high and 13% for 53 coordination numbers. The index did no better than predicting no change. No formation energy or thermal conductivity was compared.", "properties": {"Young's modulus": {"bar": "missed, with an error in a change of 31%, against a bar of 22% and 143% for predicting no change", "least_change_taken_as_resolved": "37%"}, "dielectric constant κ": {"bar": "missed, with an error in a change of 23%, against a bar of 15% and 40% for predicting no change", "least_change_taken_as_resolved": "27%"}, "mean bond length": {"bar": "missed, with an error in a change of 2.7% among films, against a bar of 2% and 22% for predicting no change", "least_change_taken_as_resolved": "4%"}, "mean coordination number": {"bar": "missed, with an error in a change of 13% (15% among films), against a bar of 10% and 69% for predicting no change", "least_change_taken_as_resolved": "17%"}}, "failed": {"refractive index": "an error in a change of 76%, against a bar of 3.5% and 18% for predicting no change"}}, "atoms_in_the_cell": {"B": 74, "Si": 25}, "density_g_per_cm3": 2.494, "youngs_modulus_gpa": 258.314, "mean_coordination": 5.374, "mean_bond_length_angstrom": 1.903, "formation_energy_ev_per_atom": 0.272, "pressure_gpa": -0.759, "bulk_modulus_gpa": 150.376, "shear_modulus_gpa": 106.416, "hse06_gap_between_levels_at_gamma_ev": 0.396, "failures": ["It gave no response to a field. Its gap in r²SCAN is under 0.25 eV, which is too narrow for a finite field."], "structure_from_the_learned_potential": {"cubic_cell_side_angstrom": 10.0, "positions_angstrom": {"B": [[5.642, 8.682, 6.858], [7.948, 2.398, 9.135], [0.691, 3.431, 8.739], [0.014, 6.205, 1.251], [9.243, 7.614, 1.935], [9.289, 3.291, 9.839], [8.413, 0.633, 8.783], [1.285, 0.373, 9.405], [5.554, 9.556, 0.111], [9.742, 0.342, 0.192], [3.017, 8.052, 0.871], [5.899, 4.8, 7.417], [5.726, 3.35, 6.655], [7.981, 6.639, 8.795], [6.329, 6.176, 8.416], [9.354, 7.775, 5.827], [8.876, 1.754, 0.404], [5.056, 3.518, 8.357], [5.093, 4.762, 5.75], [6.215, 8.626, 1.591], [0.304, 2.211, 7.327], [1.556, 1.918, 8.55], [6.874, 7.691, 7.7], [8.507, 1.945, 7.518], [9.728, 0.618, 3.527], [6.609, 7.58, 5.932], [4.904, 7.812, 0.667], [3.14, 8.114, 2.683], [5.558, 9.461, 3.195], [2.358, 9.411, 1.88], [0.664, 2.046, 0.144], [3.55, 9.959, 3.169], [4.927, 1.085, 2.574], [9.855, 6.433, 3.033], [4.323, 4.961, 0.398], [0.949, 5.305, 3.733], [3.55, 4.228, 8.913], [9.88, 9.592, 8.593], [1.917, 4.729, 8.839], [8.196, 7.195, 3.358], [7.469, 7.497, 1.776], [3.254, 2.465, 5.709], [6.335, 0.315, 1.855], [3.526, 5.66, 6.055], [2.349, 5.353, 4.656], [0.979, 8.119, 5.471], [0.806, 2.02, 3.866], [4.292, 8.435, 3.87], [5.487, 6.231, 0.1], [2.754, 4.418, 0.463], [5.209, 1.24, 0.864], [9.964, 4.833, 2.432], [3.237, 5.583, 7.74], [3.371, 1.056, 1.486], [9.161, 2.265, 3.606], [4.744, 3.13, 5.217], [9.431, 0.584, 7.176], [8.444, 6.673, 0.489], [0.432, 6.812, 6.575], [0.628, 3.395, 2.891], [3.956, 8.844, 9.596], [7.677, 2.702, 4.252], [6.944, 5.982, 1.109], [5.74, 0.43, 6.653], [9.007, 3.439, 8.169], [4.701, 1.853, 6.551], [2.615, 9.765, 0.236], [1.064, 0.509, 7.688], [6.382, 6.469, 2.754], [4.768, 5.445, 8.663], [5.065, 7.676, 2.541], [7.976, 7.908, 4.897], [4.068, 0.601, 9.775], [3.387, 4.159, 5.27]], "Si": [[2.055, 2.72, 1.456], [3.568, 2.012, 8.291], [5.794, 4.447, 1.731], [6.514, 5.944, 4.701], [1.236, 2.91, 5.725], [0.264, 9.391, 1.982], [0.352, 5.048, 5.665], [1.747, 7.218, 3.869], [4.491, 7.403, 5.565], [8.204, 1.144, 2.148], [5.715, 2.73, 3.521], [6.666, 9.661, 8.47], [2.518, 0.963, 4.59], [2.108, 9.489, 6.35], [8.177, 4.461, 5.157], [3.594, 8.255, 7.723], [9.316, 9.679, 5.278], [1.65, 6.759, 8.122], [1.827, 6.332, 0.45], [8.026, 5.029, 7.536], [7.154, 2.024, 6.106], [6.102, 2.792, 9.899], [8.602, 4.662, 1.049], [6.623, 9.514, 4.983], [9.146, 7.877, 7.86]]}}, "structure_relaxed_by_dft": {"cubic_cell_side_angstrom": 10.0, "positions_angstrom": {"B": [[5.805, 8.765, 6.838], [7.958, 2.346, 9.142], [0.679, 3.364, 8.67], [0.059, 6.242, 1.211], [9.276, 7.623, 1.891], [9.279, 3.264, 9.825], [8.452, 0.602, 8.826], [1.285, 0.292, 9.43], [5.526, 9.509, 0.097], [9.758, 0.322, 0.222], [3.052, 8.031, 0.965], [5.743, 4.791, 7.476], [5.76, 3.414, 6.587], [7.922, 6.607, 8.788], [6.302, 6.159, 8.38], [9.248, 7.772, 5.853], [8.874, 1.719, 0.446], [4.995, 3.255, 8.172], [5.07, 4.792, 5.701], [6.26, 8.677, 1.556], [0.354, 2.124, 7.3], [1.55, 1.876, 8.568], [6.941, 7.709, 7.708], [8.568, 1.913, 7.482], [9.692, 0.626, 3.549], [6.674, 7.596, 5.918], [4.928, 7.827, 0.769], [3.129, 8.157, 2.773], [5.52, 9.569, 3.228], [2.354, 9.429, 1.929], [0.645, 2.007, 0.139], [3.576, 9.976, 3.216], [4.926, 1.136, 2.537], [9.84, 6.432, 2.995], [4.212, 5.089, 0.316], [0.956, 5.4, 3.736], [3.649, 4.306, 8.759], [9.894, 9.555, 8.611], [1.916, 4.635, 8.728], [8.221, 7.269, 3.307], [7.503, 7.546, 1.73], [3.284, 2.469, 5.733], [6.335, 0.328, 1.908], [3.518, 5.764, 5.965], [2.322, 5.34, 4.65], [0.924, 8.117, 5.506], [0.83, 1.917, 3.922], [4.344, 8.481, 3.897], [5.482, 6.255, 0.163], [2.738, 4.386, 0.333], [5.155, 1.212, 0.832], [9.978, 4.806, 2.47], [3.131, 5.625, 7.648], [3.379, 1.026, 1.474], [9.261, 2.344, 3.592], [4.755, 3.139, 5.174], [9.505, 0.564, 7.177], [8.452, 6.673, 0.46], [0.338, 6.796, 6.562], [0.607, 3.273, 2.786], [3.948, 8.75, 9.662], [7.702, 2.766, 4.19], [6.948, 5.971, 1.169], [5.813, 0.496, 6.716], [8.933, 3.43, 8.205], [4.755, 1.963, 6.672], [2.604, 9.698, 0.286], [1.143, 0.401, 7.737], [6.467, 6.579, 2.797], [4.632, 5.795, 8.682], [5.088, 7.71, 2.591], [7.975, 8.044, 4.801], [4.066, 0.49, 9.736], [3.385, 4.171, 5.278]], "Si": [[2.085, 2.72, 1.415], [3.524, 1.865, 8.313], [5.754, 4.391, 1.536], [6.452, 5.959, 4.712], [1.283, 2.903, 5.727], [0.268, 9.415, 2.0], [0.342, 5.022, 5.67], [1.761, 7.242, 3.943], [4.489, 7.569, 5.665], [8.128, 1.264, 2.241], [5.711, 2.791, 3.448], [6.68, 9.677, 8.499], [2.555, 0.929, 4.664], [2.16, 9.377, 6.372], [8.163, 4.518, 5.175], [3.552, 7.799, 7.946], [9.409, 9.667, 5.306], [1.477, 6.69, 8.182], [1.899, 6.354, 0.451], [7.929, 4.976, 7.542], [7.205, 2.037, 6.061], [6.069, 2.719, 9.791], [8.679, 4.7, 1.018], [6.637, 9.609, 4.979], [9.131, 7.84, 7.896]]}}, "run_times": ["melt and quenches on learned NEPs in LAMMPS, and an anneal on PET-MAD-S 1.6, 6 runs (99 to 101 atoms): 3,809 to 3,945 s each on 4 vCPUs (AMD EPYC).", "r²SCAN+rVV10 relaxation in VASP, 6 runs (99 to 101 atoms): 319 to 648 s each on 16 vCPUs (AMD EPYC, Intel Xeon).", "r²SCAN response to a field in VASP, with no result, 3 runs: 23 to 42 s each on 16 vCPUs (AMD EPYC, Intel Xeon).", "r²SCAN+rVV10 elastic constants in VASP, 6 runs (99 to 101 atoms): 458 to 704 s each on 16 vCPUs (AMD EPYC, Intel Xeon).", "HSE06 levels in VASP, 4 runs (99 to 101 atoms): 33 to 59 s each on 16 vCPUs (AMD EPYC, Intel Xeon).", "r²SCAN optical spectrum in VASP, 4 runs (99 to 101 atoms): 170 to 218 s each on 16 vCPUs (AMD EPYC, Intel Xeon).", "r²SCAN response to a field in VASP (101 atoms): 528 s on 16 vCPUs (Intel Xeon).", "r²SCAN+rVV10 force constants in VASP (101 atoms): 276 s on 16 vCPUs (Intel Xeon)."]}